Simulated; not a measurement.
{"formula": "AuCrTe4", "space_group": "P2/m", "property": "core-level shift in X-ray photoemission", "of": {"line": "Te 3d", "reference": "NiTe₂, in space group 164"}, "method": {"name": "r²SCAN without spin–orbit coupling, with a core electron lifted to the Fermi level on one atom in a supercell of 48 atoms, and the valence electrons relaxed (ΔSCF). Our own script subtracts the reference crystal's result", "program": "VASP 6.6.1", "known_error": "Our only tests on magnets were ten lines of Fe, Co, Ni, NiO, Co₃Sn₂S₂, CuBi₂O₄ and VN (to which r²SCAN gives moments), of which divalent Cu's lay 1.5 eV below the measured one, and the others from 0.7 below to 0.4 above, while in ionic oxides without moments most lines were about 1 eV too high."}, "notes": ["The spins were started in the crystal's antiferromagnetic order. The reference, NiTe₂, is calculated with no moments allowed, so any shift includes what the moments themselves do.", "The sites of Te are numbered as the structure lists them, and a value without a site is the mean over its atoms.", "A positive shift is a higher binding energy than the reference's. The initial-state part is from the level's depth in the ground state, and the screening part is positive where the hole is screened less well than in the reference. Satellites, vibrations and surfaces are left out.", "The level's depth is from the crystal's own cell, and the screening part from two runs of the supercell with the same settings, with the hole and without. There the hole's atom is a species of its own, and the others may have softer PAW files.", "The reference was calculated at its measured structure.", "The remaining notes are on the crystal's structure and ground state.", "r²SCAN+rVV10 can give a metal moments that are too large, or that the real one lacks, and can choose the wrong order."], "caution": "The crystal's structure or ground state is in some doubt; see the notes after the results.", "values": {"binding_energy_from_the_fermi_level_eV": 572.72, "binding_energy_shift_eV": 0.1, "initial_state_part_eV": -0.17, "screening_part_eV": 0.27, "binding_energy_from_the_fermi_level_by_site_eV": {"Te1": 572.73, "Te2": 572.71}, "binding_energy_shift_by_site_eV": {"Te1": 0.11, "Te2": 0.09}, "initial_state_part_by_site_eV": {"Te1": -0.24, "Te2": -0.1}, "screening_part_by_site_eV": {"Te1": 0.35, "Te2": 0.18}, "counted_from": "the Fermi level", "reference_counted_from": "the Fermi level"}, "structure": {"cell": {"a": 5.534, "b": 4.027, "c": 7.456, "beta": 91.05}, "sites": [["Au", "1a", 0, 0, 0], ["Cr", "1f", 0, 0.5, 0.5], ["Te", "2m", 0.2974, 0, 0.3801], ["Te", "2n", 0.2231, 0.5, 0.8299]], "relaxed_in": "r²SCAN+rVV10", "starting_structure": "a calculated one from the Materials Project"}, "ground_state": {"method": "r²SCAN+rVV10", "program": "our DFT code", "energy_above_hull_meV_per_atom": 0, "magnetic_order": "antiferromagnetic"}, "notes_on_the_results": {"notes": ["The remaining notes are on the crystal's structure and ground state.", "The ground state's bands, in r²SCAN+rVV10, touch or overlap only slightly, and that functional can close a real gap.", "Spin–orbit coupling takes the ground state's density of states at the Fermi level from 0.07 to 0.09 per eV per atom."]}, "run_times": {"this_property": ["VASP, r²SCAN ground state with its core levels, 2 runs: 87 s (3 atoms, 3,757 k-points) and 13 min (12 atoms, 294 k-points, spin-polarised) on 16 vCPUs (AMD EPYC).", "VASP, r²SCAN ΔSCF core-level binding energy from a ground state and a core-hole run, 3 runs: from 10 min (54 atoms, 25 k-points) to 44 min (48 atoms, 24 k-points, spin-polarised) on 16 vCPUs, summing to 88 min.", "Together these used 27 vCPU-hours.", "Its runs, timed or not, include those on its reference."]}}